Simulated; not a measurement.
{"formula": "Cm(IO3)3", "space_group": "P2_1/c", "property": "magnetic ordering temperature, exchange couplings and magnons", "method": {"name": "r²SCAN fit to collinear orders' energies, with a classical Monte Carlo", "program": "The DFT code and UppASD 6.0.2", "known_error": "Our tests had too few crystals with such spins to give its error."}, "notes": ["These values belong to the calculated collinear order, which may well not be the real one, and another order would have others.", "The couplings are from the energies of collinear orders, with the relaxed crystal held. 14 runs were made, in cells of up to 104 atoms. The k-meshes have 8 to 18 points.", "The Curie–Weiss temperature is much rougher than an ordering temperature, and can have the wrong sign where couplings compete.", "With the same couplings, quantum spins S would have mean-field and Curie–Weiss temperatures (S + 1)/S times as large as these classical ones.", "The remaining notes are on the crystal's structure and ground state.", "A real form can lie above another if it is made at high pressure or temperature. DFT can also misrank two forms, as r²SCAN puts rutile above anatase, and hcp Co above bcc.", "Nearly all the compounds of Cm from which the hull is built are copies of like elements' compounds, so a missing competing phase is likelier than usual.", "The gap in r²SCAN is typically 20 to 30% too narrow, by our tests.", "With spin–orbit coupling a gap in r²SCAN is usually too narrow, so it needn't be nearer the real one than the gap without.", "r²SCAN can choose the wrong magnetic order, or give one to a crystal that really has none."], "caution": "The crystal's structure or ground state is in some doubt; see the notes after the results.", "structure": {"cell": {"a": 7.25, "b": 8.605, "c": 13.542, "beta": 99.9}, "sites": [["Cm", "4e", 0.1753, 0.2442, 0.1444], ["I", "4e", 0.1708, 0.708, 0.1125], ["I", "4e", 0.2685, 0.0196, 0.891], ["I", "4e", 0.3284, 0.5426, 0.8592], ["O", "4e", 0.0229, 0.523, 0.3865], ["O", "4e", 0.0286, 0.1698, 0.4844], ["O", "4e", 0.1469, 0.6885, 0.8257], ["O", "4e", 0.1633, 0.5301, 0.1838], ["O", "4e", 0.238, 0.2063, 0.8269], ["O", "4e", 0.3204, 0.0752, 0.0213], ["O", "4e", 0.3396, 0.0289, 0.2343], ["O", "4e", 0.3604, 0.6649, 0.046], ["O", "4e", 0.4763, 0.1727, 0.6327]], "relaxed_in": "r²SCAN", "starting_structure": "a measured one from the Crystallography Open Database"}, "values": {"neel_temperature_K": null}, "ground_state": {"method": "r²SCAN", "program": "dft", "energy_above_hull_meV_per_atom": 7, "magnetic_order": "antiferromagnetic", "kind_of_order_is_decided_in_this_method": false}, "notes_on_the_results": {"notes": ["Because of the f moments of Cm, none of the figures below is given as a value.", "They are fitted to E = −Σ J e·e over pairs of unit vectors, so a positive J favours parallel spins. There are 7 couplings, out to 7.8 Å, which take in those of longer bonds. Of the couplings, 1 is too small to tell from none, and taken as none. The fit misses the energies by 0.00 meV per spin, where those energies span 0.18 meV per spin. The spins are Cm 7.0 μB, by the orders' net moments. Spin–orbit coupling is left out, and the functional describes the f moments of Cm badly, so what follows may be far from the truth.", "The chief couplings in meV, each with the first atom's number of such neighbours and how their spins lie: Cm–Cm −0.02 (2 at 5.97 Å, opposed), −0.07 (1 at 6.00 Å, opposed), −0.05 (1 at 6.14 Å, opposed), 0.00 (2 at 6.65 Å, opposed), −0.01 (2 at 7.25 Å, parallel), −0.01 (1 at 7.84 Å, opposed).", "All of one atom's couplings add up to: Cm +0.16 meV. In such a sum each counts as positive where it favours this order. In the model, parallel spins lie 0.17 meV per spin above this order, with the structure held.", "In the model this order is stable against every small turn, so no spiral, canting or other order lies lower.", "In a classical Monte Carlo (UppASD) it orders at 0.32 K, against 0.63 K in mean field. The Curie–Weiss temperature is −0.72 K for these classical spins.", "Magnons, by UppASD's linear spin-wave theory without anisotropy: their band is 0.05 meV wide, and long waves travel at 0.03 km/s in the fastest direction and 0.01 in the slowest.", "The remaining notes are on the crystal's structure and ground state.", "The crystal lies 7 meV per atom above another structure of this formula, in space group P2_1/c too but with its atoms arranged differently.", "The magnetic order is undecided, since the lowest states are too close to rank with confidence.", "The gap depends on the order: in r²SCAN and on the same k-points, another state, with a net moment of 3.5 μB per formula unit, has a gap that is 0.08 eV narrower.", "The ground state's band edges weren't searched for again with spin–orbit coupling, so its gap with that may be too wide."]}, "run_times": {"this_property": ["r²SCAN single point, 14 runs (spin-polarised): from 48 s (52 atoms, 18 k-points) to 3.7 min (104 atoms, 9 k-points) on 16 vCPUs, summing to 27 min.", "UppASD, classical Heisenberg Monte Carlo temperature scan with the model's ground state and spin waves (4 spins and 18 couplings per cell, supercells of some thousands of spins): 16 s on 16 vCPUs (Intel Xeon).", "Together these used 7.2 vCPU-hours."]}}